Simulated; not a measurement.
{"formula": "ZrPd2Al5", "space_group": "I4/mmm", "property": "relaxed structure and formation energy", "method": {"name": "r²SCAN", "program": "dft", "known_error": "On alloys and other crystals with few anions or none in our tests, it missed measured formation enthalpies by 0.05 eV per atom and volumes by 1.5% on average. Its competing phases and elements may have used one too. Put on one zero, their energies agreed within 0.13 meV per atom in nine of ten, but about one magnetic run in fifty ended in another state."}, "notes": ["A learned potential took the relaxation's first steps, and DFT finished it. No distortion of lower symmetry was looked for, except any that an order of spins or orbitals brings, so the crystal may be unstable against one.", "The hull is built from a list of measured and predicted phases of these elements, in the same method. Most of those were relaxed by a learned potential and then loosely by DFT, which in a few left the potential's cell as it was.", "In our tests the cohesive energies of 22 transition metals missed by 0.4 eV per atom on average, and a compound carries its elements' errors in proportion.", "The states at the Fermi level are averaged over about 0.1 eV.", "A label such as Al1 counts that element's sites, in the structure's order.", "The formation energy is relative to ω-Zr (lower in r²SCAN than its usual form), fcc Pd (ferromagnetic in r²SCAN, unlike the real metal; the moments lower that metal by about 10 meV per Pd atom) and fcc Al.", "Our list of phases has no other structure of this formula, so none was compared."], "structure": {"cell": {"a": 4.097, "c": 15.036}, "sites": [["Zr", "2a", 0, 0, 0], ["Pd", "4e", 0, 0, 0.2369], ["Al", "2b", 0, 0, 0.5], ["Al", "8g", 0, 0.5, 0.139]], "relaxed_in": "r²SCAN", "before_relaxation": {"source": "a calculated one, made by putting other elements into a structure from the Materials Project or the Crystallography Open Database and relaxing it with the learned potential PET-OMat", "space_group": "I4/mmm", "cell": {"a": 4.14, "c": 15.003}, "sites": [["Zr", "2a", 0, 0, 0], ["Pd", "4e", 0, 0, 0.2367], ["Al", "2b", 0, 0, 0.5], ["Al", "8g", 0, 0.5, 0.1393]]}}, "values": {"formation_energy_eV_per_atom": -0.735, "energy_above_hull_meV_per_atom": 0, "cohesive_energy_eV_per_atom": 4.72, "band_gap_eV": 0.0, "states_at_fermi_level_per_eV_per_atom": 0.18, "unenhanced_sommerfeld_coefficient_mJ_per_K2_per_mol_of_atoms": 0.43, "density_g_per_cm3": 5.78, "volume_Å3_per_atom": 15.77, "magnetic_order": "none", "dimensions_of_bonding": 3, "is_polar": false, "nearest_neighbours_Å": {"Pd–Al": 2.52, "Zr–Al": 2.9}, "neighbours": {"Zr": "12 Al (4 at 2.90 and 8 at 2.93 Å) [cuboctahedron]", "Pd": "8 Al (4 at 2.52 and 4 at 2.77 Å) and 4 Pd at 2.92 Å [cuboctahedron]", "Al1": "4 Zr at 2.90 Å and 8 Al at 2.93 Å [cuboctahedron]", "Al2": "4 Pd (2 at 2.52 and 2 at 2.77 Å), 6 Al (4 at 2.90 and 2 at 2.93 Å) and 2 Zr at 2.93 Å"}, "shortest_distances_of_other_pairs_Å": {"Zr–Pd": 3.56}, "lowest_mixture_of_other_formulas": [{"formula": "Pd2Al3", "space_group": "P-3m1", "share_of_atoms": 0.625, "formation_energy_eV_per_atom": -0.804, "structure_is_from": "the Materials Project"}, {"formula": "ZrAl2", "space_group": "P6_3/mmc", "share_of_atoms": 0.375, "formation_energy_eV_per_atom": -0.607, "structure_is_from": "the Materials Project"}], "energy_above_that_mixture_meV_per_atom": -5}, "notes_on_the_results": {"notes": ["The relaxed crystal is itself among the listed phases, one built by analogy with a form of ZrNi₂Al₅.", "No lower state came from starting with parallel or opposed spins."]}, "run_times": {"relaxation_and_ground_state": ["The learned potential PET-MAD, first guess at the structure, which DFT may not use (8 atoms): 13 s on 4 vCPUs (AMD EPYC).", "r²SCAN single point, 8 runs: from 5 s (8 atoms, 243 k-points, light settings) to 17 s (16 atoms, 144 k-points, spin-polarised, light settings) on 4 vCPUs (AMD EPYC), summing to 70 s.", "r²SCAN single point, 2 runs (16 atoms, 144 k-points, spin-polarised, light settings): 10 to 12 s each on 16 vCPUs (AMD EPYC).", "r²SCAN relaxation (8 atoms, 400 k-points, 6 steps): 10 s on 4 vCPUs (AMD EPYC).", "r²SCAN single point with band energies (8 atoms, 400 k-points, bands at 172 k-points): 15 s on 4 vCPUs (AMD EPYC).", "Together these used 13 vCPU-minutes."]}}